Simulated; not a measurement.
{"material": "ZnO with Co on 33.3% of the cation sites, stress-free", "series": ["ZnO with 16 X on cation sites, in a cell of 48 formula units, stress-free: the element X changes", "ZnO with n Co on cation sites, in a cell of 48 formula units, stress-free: the number n changes"], "method": "Plane-wave PAW DFT in our DFT code, with static nuclei, in a neutral periodic cell of 48 formula units, Zn32Co16O48. Structures were searched with the learned potential PET-MAD, which also proposed the steps, and relaxed on r²SCAN+rVV10's forces at the k-point (¼, ¼, ¼). Values in r²SCAN, PBEsol and LDA are each relaxed again in that functional, on its own lattice, and HSE06's are single points on the r²SCAN+rVV10 structures. Energies, gaps and charges are taken on four k-points that include Γ, after a search for lower electronic states, which also tries spin in the main method, and in the others if the gap is narrow. A gap is between the last filled and the first empty level there, a defect's included. The smooth cutoff is centred at 570 eV, or 510 eV in HSE06. The cell's size and c/a are free, and it keeps its hexagonal or cubic shape. The cations are in one fixed quasi-random arrangement. The moments of Co start high and parallel, and there is no Hubbard U. The search for lower states seldom changes that order, though opposed moments can lie lower, and by unlike amounts in different structures. Coordinations are Hoppe's effective ones, with their weighted bond lengths. The layered structure is the wurtzite's own cell, relaxed with each column's mean buckling held at zero, so it needn't be a minimum. Rock salt and zinc blende have a quasi-random arrangement of their own. Two cells' levels are lined up by the mean electrostatic potential at their O atoms. There is no vibrational, surface or interface energy.", "known_errors": ["The checks against measurements give mean differences, for r²SCAN+rVV10 unless another method is named. Our marks were set beforehand. A value's is in brackets, and changes between compositions or stresses have to be within 50% of their size, with 80% going the right way.", "The lattice constant a, against AlScN and GaScN films: 0.8% off on 13 values (mark 1%); the changes are 31% off; 9 of 9 go the right way. This met our marks.", "The ratio c/a, against AlScN, AlBN, GaScN and ZnMgO films: 0.9% off on 20 values (mark 1.5%); the changes are 33% off; 12 of 12 go the right way. This met our marks.", "The HSE06 gap, against AlScN, AlBN, AlYN and ZnMgO films: 12% off on 13 values (mark 10%); the changes are 39% off; 7 of 8 go the right way. This missed our marks.", "The dopant's share past which rock salt is lower than wurtzite, against where it first appears in films: 33% off on 4 values (mark 25%). This missed our marks. It's 49% against 35 to 40% in AlScN, 37% against 58% in ZnMgO, and 19% against 30% in AlCrN.", "Other dopants weren't checked, nor the effects of vacancies or strain.", "VASP's r²SCAN+rVV10 differs by 1% on 7 energies (of 339 meV per formula unit on average).", "In undoped crystals, on 33 energies (of 350 meV per formula unit on average), the differences from the RPA are 3% for r²SCAN+rVV10, 5% for r²SCAN, 9% for PBEsol, 6% for LDA and 4% for HSE06.", "A doped cell's stress-free phases are searched twice, the second time harder. So a lower form may remain.", "Another quasi-random arrangement of the dopants changed 36 energies between phases by 5% on average, and 27 meV per formula unit at most."], "doubts": ["Some of these results are doubtful; see the notes after them."], "energy_over_the_wurtzite_phase_meV_per_formula_unit": {"layered hexagonal (held flat)": {"r²SCAN+rVV10": 118.8, "r²SCAN": 131.4, "PBEsol": 127.9, "LDA": 113.3, "HSE06": 141.4, "methods_agree_on_the_sign": "yes"}, "rock salt": {"r²SCAN+rVV10": 99.5, "r²SCAN": 155.5, "PBEsol": 162.3, "LDA": 137.5, "HSE06": 200.4, "methods_agree_on_the_sign": "yes"}, "zinc blende": {"r²SCAN+rVV10": 14.2, "r²SCAN": 15.1, "PBEsol": 2.7, "LDA": -16.6, "HSE06": 23.6, "methods_agree_on_the_sign": "no"}}, "lowest_of_these": {"r²SCAN+rVV10": "wurtzite", "r²SCAN": "wurtzite", "PBEsol": "wurtzite", "LDA": "zinc blende", "HSE06": "wurtzite"}, "changes": {"from": "ZnO, stress-free", "the layered hexagonal (held flat) phase's energy over the wurtzite phase's, in meV per formula unit": {"r²SCAN+rVV10": 11.2, "r²SCAN": 12.6, "PBEsol": 6.2, "LDA": -11.1, "HSE06": 10.2, "methods_agree_on_the_sign": "no"}, "the rock salt phase's energy over the wurtzite phase's, in meV per formula unit": {"r²SCAN+rVV10": -52.2, "r²SCAN": -50.4, "PBEsol": -61.9, "LDA": -79.2, "HSE06": -63.0, "methods_agree_on_the_sign": "yes"}, "the zinc blende phase's energy over the wurtzite phase's, in meV per formula unit": {"r²SCAN+rVV10": -3.2, "r²SCAN": -2.9, "PBEsol": -11.3, "LDA": -29.8, "HSE06": 0.7, "methods_agree_on_the_sign": "too close to tell"}, "the wurtzite phase's gap, in eV": {"r²SCAN+rVV10": -1.19, "r²SCAN": -1.19, "PBEsol": -0.72, "LDA": -0.81, "HSE06": -0.67, "methods_agree_on_the_sign": "yes"}, "the wurtzite phase's last filled and first empty levels, in eV": {"HSE06": [0.84, 0.16]}}, "phases": {"wurtzite": {"search": "PET-MAD relaxed 51 starts, of which 51 kept this phase, and r²SCAN+rVV10 refined 2.", "r²SCAN+rVV10": {"a_A": 3.226, "c_A": 5.192, "c_over_a": 1.609, "mean_u": 0.3801, "least_and_most_buckling_of_a_column_A": [0.61, 0.63], "volume_per_cation_site_A3": 23.4, "by_element": {"Zn": {"coordination": 4.0, "bond_A": 1.965, "bader_charge_e": 1.29}, "Co": {"coordination": 4.0, "bond_A": 1.969, "bader_charge_e": 1.28}, "O": {"coordination": 4.0, "bond_A": 1.966, "bader_charge_e": -1.29}}, "moment_muB": 48.0}, "r²SCAN": {"a_A": 3.236, "c_A": 5.209}, "PBEsol": {"a_A": 3.214, "c_A": 5.203}, "LDA": {"a_A": 3.161, "c_A": 5.123}, "gap_eV": {"r²SCAN+rVV10": 0.02, "r²SCAN": 0.07, "PBEsol": 0.0, "LDA": 0.0, "HSE06": 1.9}}, "layered hexagonal (held flat)": {"r²SCAN+rVV10": {"a_A": 3.425, "c_A": 4.397, "c_over_a": 1.284, "mean_u": 0.5, "least_and_most_buckling_of_a_column_A": [0.0, 0.0], "volume_per_cation_site_A3": 22.33, "by_element": {"Zn": {"coordination": 4.5, "bond_A": 2.027, "bader_charge_e": 1.31}, "Co": {"coordination": 4.6, "bond_A": 2.034, "bader_charge_e": 1.3}, "O": {"coordination": 4.5, "bond_A": 2.029, "bader_charge_e": -1.31}}, "moment_muB": 48.0}, "r²SCAN": {"a_A": 3.432, "c_A": 4.421}, "PBEsol": {"a_A": 3.407, "c_A": 4.399}, "LDA": {"a_A": 3.368, "c_A": 4.328}, "gap_eV": {"r²SCAN+rVV10": 0.19, "r²SCAN": 0.24, "PBEsol": 0.0, "LDA": 0.0, "HSE06": 2.11}, "last_filled_and_first_empty_levels'_shifts_from_the_wurtzite_phase_eV": {"HSE06": [-0.11, 0.1]}}, "rock salt": {"search": "PET-MAD relaxed 51 starts, of which 51 kept this phase, and r²SCAN+rVV10 refined 2.", "r²SCAN+rVV10": {"a_A": 4.247, "volume_per_cation_site_A3": 19.15, "by_element": {"Zn": {"coordination": 6.0, "bond_A": 2.124, "bader_charge_e": 1.34}, "Co": {"coordination": 6.0, "bond_A": 2.122, "bader_charge_e": 1.33}, "O": {"coordination": 6.0, "bond_A": 2.124, "bader_charge_e": -1.34}}, "moment_muB": 48.0}, "r²SCAN": {"a_A": 4.261}, "PBEsol": {"a_A": 4.237}, "LDA": {"a_A": 4.185}, "gap_eV": {"r²SCAN+rVV10": 0.9, "r²SCAN": 0.89, "PBEsol": 0.0, "LDA": 0.0, "HSE06": 2.42}, "last_filled_and_first_empty_levels'_shifts_from_the_wurtzite_phase_eV": {"HSE06": [-0.05, 0.47]}}, "zinc blende": {"search": "PET-MAD relaxed 51 starts, of which 51 kept this phase, and r²SCAN+rVV10 refined 2.", "r²SCAN+rVV10": {"a_A": 4.537, "volume_per_cation_site_A3": 23.35, "by_element": {"Zn": {"coordination": 4.0, "bond_A": 1.964, "bader_charge_e": 1.28}, "Co": {"coordination": 4.0, "bond_A": 1.966, "bader_charge_e": 1.27}, "O": {"coordination": 4.0, "bond_A": 1.965, "bader_charge_e": -1.28}}, "moment_muB": 48.0}, "r²SCAN": {"a_A": 4.551}, "PBEsol": {"a_A": 4.526}, "LDA": {"a_A": 4.453}, "gap_eV": {"r²SCAN+rVV10": 0.04, "r²SCAN": 0.09, "PBEsol": 0.0, "LDA": 0.0, "HSE06": 1.95}, "last_filled_and_first_empty_levels'_shifts_from_the_wurtzite_phase_eV": {"HSE06": [-0.16, -0.11]}}}, "r²SCAN+rVV10_structure_of_the_wurtzite_phase": {"cell_A": [[9.679, 0.0, 0.0], [0.0, 11.176, 0.0], [0.0, 0.0, 10.385]], "fractional_positions": {"Zn": "0.9999 0.9995 0.0003; 0.1661 0.2499 0.0005; 0.0001 0.1670 0.2505; 0.0004 0.9999 0.5003; 0.1666 0.2498 0.5004; 0.9999 0.1664 0.7505; 0.1667 0.4163 0.7503; 0.0002 0.6672 0.2505; 0.1670 0.9172 0.2501; 0.9999 0.5003 0.5004; 0.9995 0.6665 0.7510; 0.1665 0.9165 0.7505; 0.3339 0.1670 0.2497; 0.5003 0.4167 0.2494; 0.5000 0.2501 0.5000; 0.3332 0.5001 0.9996; 0.4995 0.7498 0.0000; 0.5000 0.9164 0.2501; 0.5006 0.7503 0.4999; 0.5005 0.9164 0.7503; 0.8331 0.2497 0.0004; 0.6661 0.1671 0.2497; 0.6669 0.0004 0.5001; 0.8333 0.2502 0.5000; 0.6669 0.1666 0.7501; 0.8333 0.4165 0.7503; 0.6665 0.4998 0.9999; 0.8335 0.9174 0.2505; 0.6669 0.5002 0.4997; 0.8332 0.7501 0.5002; 0.6663 0.6662 0.7502; 0.8335 0.9164 0.7505", "Co": "0.1668 0.4168 0.2501; 0.9999 0.5000 0.0012; 0.1679 0.7495 0.9997; 0.1673 0.7499 0.4999; 0.3336 0.0001 0.9997; 0.4993 0.2501 0.9975; 0.3337 0.0002 0.5006; 0.3336 0.1662 0.7498; 0.4993 0.4168 0.7490; 0.3326 0.6665 0.2501; 0.3330 0.4999 0.4984; 0.3326 0.6665 0.7476; 0.6662 0.0000 0.0008; 0.8340 0.4167 0.2496; 0.8326 0.7500 0.0010; 0.6670 0.6666 0.2492", "O": "0.0002 0.0004 0.1902; 0.1668 0.2500 0.1903; 0.0000 0.1666 0.4403; 0.1661 0.4163 0.4406; 0.0000 0.9999 0.6901; 0.1666 0.2496 0.6904; 0.9997 0.1664 0.9403; 0.1665 0.4165 0.9403; 0.0006 0.5009 0.1912; 0.1664 0.7507 0.1903; 0.9999 0.6668 0.4404; 0.1669 0.9171 0.4398; 0.0001 0.4998 0.6904; 0.1653 0.7503 0.6901; 0.9998 0.6667 0.9403; 0.1662 0.9166 0.9400; 0.3338 0.0003 0.1902; 0.5000 0.2504 0.1889; 0.3333 0.1672 0.4397; 0.5006 0.4166 0.4394; 0.3336 0.9991 0.6908; 0.5003 0.2494 0.6896; 0.3320 0.1669 0.9401; 0.4998 0.4175 0.9394; 0.3337 0.5001 0.1896; 0.4995 0.7501 0.1897; 0.3342 0.6669 0.4405; 0.5004 0.9169 0.4401; 0.3324 0.4995 0.6895; 0.5002 0.7500 0.6899; 0.3339 0.6662 0.9390; 0.5001 0.9163 0.9400; 0.6666 0.0001 0.1907; 0.8333 0.2497 0.1901; 0.6667 0.1669 0.4398; 0.8336 0.4168 0.4402; 0.6669 0.9999 0.6901; 0.8335 0.2499 0.6900; 0.6670 0.1667 0.9397; 0.8332 0.4164 0.9402; 0.6668 0.4999 0.1895; 0.8340 0.7508 0.1909; 0.6668 0.6668 0.4399; 0.8335 0.9169 0.4404; 0.6671 0.4997 0.6897; 0.8329 0.7497 0.6902; 0.6662 0.6664 0.9400; 0.8335 0.9166 0.9399"}}, "notes_on_the_results": {"doubts": ["In r²SCAN+rVV10 the wurtzite phase has almost no gap, for which these k-points are few.", "In the layered phase our DFT code warned of lower_energy_magnetic_state.", "The search for electronic states lowered the rock salt phase by 0.04 eV a cell in r²SCAN+rVV10 and 0.04 eV a cell in r²SCAN. The lower energy is used, but the atoms weren't relaxed again in that state.", "In the rock salt phase our DFT code warned of lower_energy_magnetic_state.", "In the zinc blende phase our DFT code warned of lower_energy_magnetic_state.", "In r²SCAN+rVV10 the zinc blende phase has almost no gap, for which these k-points are few."]}, "run_times": ["one phase's search with PET-MAD, and its r²SCAN+rVV10 relaxations in our DFT code, 6 runs (96 atoms): 128 to 530 s each on 8 vCPUs (AMD EPYC, AMD EPYC 9755, Intel Xeon).", "one route's r²SCAN+rVV10 relaxations and elastic bands in our DFT code, with starts and steps from PET-MAD (96 atoms): 15,101 s on 8 vCPUs (AMD EPYC 9755).", "r²SCAN+rVV10 single points in our DFT code, with a search for lower electronic states and Bader charges (96 atoms): 5,978 s on 8 vCPUs (AMD EPYC 9755).", "the phases, bands and saddle relaxed again in r²SCAN, in our DFT code, with steps from PET-MAD (96 atoms): 18,339 s on 8 vCPUs (AMD EPYC 9755).", "r²SCAN single points in our DFT code, with a search for lower electronic states (96 atoms): 3,289 s on 8 vCPUs (AMD EPYC).", "the phases, bands and saddle relaxed again in PBEsol, in our DFT code, with steps from PET-MAD (96 atoms): 9,539 s on 8 vCPUs (AMD EPYC 9755).", "PBEsol single points in our DFT code, with a search for lower electronic states (96 atoms): 1,842 s on 8 vCPUs (AMD EPYC 9755).", "the phases, bands and saddle relaxed again in LDA, in our DFT code, with steps from PET-MAD (96 atoms): 9,964 s on 8 vCPUs (AMD EPYC 9755).", "LDA single points in our DFT code, with a search for lower electronic states (96 atoms): 1,690 s on 8 vCPUs (AMD EPYC 9755).", "HSE06 single points in our DFT code, with a search for lower electronic states (96 atoms): 191 s on one H100."]}